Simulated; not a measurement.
{"formula": "KAgSeF6", "space_group": "P312", "property": "Bader charges", "method": {"name": "r²SCAN, with Bader's analysis of the density", "program": "our DFT code", "known_error": "In our tests on over 100 crystals, our DFT code's and VASP's mean charges of an element differed by 0.01 e in the median, and by about 0.3 e at most, in perchlorates, where our DFT code's match a calculation with all the electrons."}, "notes": ["A Bader charge is not an oxidation state: in a salt it's usually smaller, and in an alloy it also counts how the atoms share the space.", "Our own script averages the atoms' charges, and gives any maximum of the density on a bond between two like atoms of a non-metal or metalloid to those atoms.", "The remaining notes are on the crystal's structure and ground state.", "r²SCAN puts Cu's and Ag's filled d levels too high, so such a compound's gap is typically 1 to 2 eV too narrow, and can close."], "structure": {"cell": {"a": 5.989, "c": 5.153}, "sites": [["K", "1a", 0, 0, 0], ["Ag", "1d", "1/3", "2/3", 0.5], ["Se", "1f", "2/3", "1/3", 0.5], ["F", "6l", 0.399, 0.0602, 0.7104]], "relaxed_in": "r²SCAN", "starting_structure": "a calculated one from the Alexandria database"}, "values": {"mean_charges_e": {"K": 0.92, "Ag": 0.81, "Se": 2.33, "F": -0.68}, "mean_basin_volumes_Å3": {"K": 21.1, "Ag": 21.5, "Se": 9.6, "F": 16.7}}, "ground_state": {"method": "r²SCAN", "program": "our DFT code", "energy_above_hull_meV_per_atom": 101, "magnetic_order": "none"}, "notes_on_the_results": {"notes": ["The basins leave out 5% of the cell, where the density is under 0.001 electrons per bohr³."]}, "run_times": {"this_property": ["Our DFT code, r²SCAN single point with Bader charges (9 atoms, 7×7×7 k-mesh): 23 s on 4 vCPUs (Intel Xeon)."]}}